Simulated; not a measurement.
{"property": "XPS core-level shifts at a defect", "host": "monoclinic ZrO₂", "formula": "ZrO2", "space_group": "P2_1/c", "defect": "Ca on a site of Zr next to a vacancy of O", "symbol": "Ca_Zr–v_O(0)", "charge": 0, "series": ["Core-level shifts of Ca in monoclinic ZrO₂", "Core-level shifts of the host's atoms around a guest on a site of Zr next to a vacancy of O in monoclinic ZrO₂"], "method": "Every value is calculated by DFT, and not measured, in the plane-wave PAW program VASP 6.6.1. The cell has 144 sites, on a lattice from r²SCAN in our DFT code, with one mean-value k-point, a cutoff of 410 eV and the PAW files Ca_sv, O and Zr_sv. The start is the lowest state of this charge in an earlier search of many sites, shapes and spins, in r²SCAN and HSE06. Its relaxation is in the meta-GGA r²SCAN, as a closed shell. That state's bonds, charges and core levels are used to choose at most three atoms, within 5.5 Å of the defect. On that structure, r²SCAN, the screened hybrid HSE06 and the GGA PBEsol give each one's binding energy as the difference of two total energies (ΔSCF), without and with a whole core hole. Its electron leaves the cell, the valence electrons relax, and the atoms and the other core electrons are held. The hole has no spin, and there is no spin–orbit coupling. Such an energy holds a constant of the PAW file, so only its shift is given, from a reference in the same supercell. Our own code aligns each cell with the perfect one by its far atoms' core levels, and takes out the potential of a charged defect's images, as Kumagai and Oba's point charges (Phys. Rev. B 89, 195205) in the crystal's calculated static permittivity. Bader charges are from critic2, with the smooth valence density summed in the whole density's basins, so they can differ from all-electron ones. The warm-ups start from neutral atoms' density, which in a charged cell draws a harmless warning from VASP's mixer (BRMIX).", "definitions": "A positive shift is to a higher binding energy. It's that between two peaks of one sample, with one Fermi level, in the limit of few defects. A defect that moves the Fermi level also moves all the peaks together, which isn't counted. A charged defect's own potential is counted, with no screening by free carriers or by a nearby defect of the other sign. The initial-state part is from the Kohn–Sham core level in the ground state, and the screening part is the rest, which is negative where the electrons screen the hole better than at the reference. The final state is the one that an SCF with a closed shell reached, and there are no satellites, widths or intensities. Few atoms lie beside a dilute defect, so a shift doesn't show that its peak could be seen. A small v is a vacancy.", "lab_check": "This method missed its lab check, whose mark was a mean miss of 25%. On 36 shifts of a host's atom with one or two known bonds changed, r²SCAN's mean miss was 0.63 eV, or 56% of the measured shifts' mean size (59% in HSE06 and 52% in PBEsol). Of the 34 that were measured at 0.3 eV or more, it gave 33 the right sign and 1 almost no shift, but it gave the smaller shift of Si–H in silicon the wrong sign. All are lines of O, C, Si, Ge or As, so no metal's line was checked, and none was measured at a lone defect in a bulk crystal. They are of the same bond at a surface, at an interface or in a film, where its strain, screening and charge differ. Our shift was too large in 13 of the 14 where our defect was charged (mostly O–H), and too small in 15 of the 22 where it was neutral. On 6 shifts between two forms of a guest, mostly in heavily doped or implanted samples, r²SCAN's mean miss was 2.55 eV (89%), with every sign right. Most of that miss is from two shifts in SiO₂ between forms of opposite charge, which it made about 2.5 times too large.", "known_error": "In our tests in r²SCAN, a cell about twice as large moved 35 shifts at 16 charged defects by a mean 0.02 eV (1.5% of their mean size) and at most 0.08, and 12 shifts at 6 neutral ones by a mean 0.04 eV (6%) and at most 0.15, at a deep defect in silicon. A cutoff of 600 eV with harder PAW files for the light elements moved 20 shifts by a mean 0.01 eV (0.7%). Like atoms' core levels in the perfect cells differ by up to 0.04 eV, and mostly by under 0.01, so a shift of under 0.1 eV means little. Searching 61 defects again, with three times the random moves, found a lower state at 7 of their 183 stable charges (4%).", "lines": [{"line": "Ca 2p", "atom": "Ca1", "which": "the defect's own Ca", "neighbours_in_r²SCAN": "6 O at 2.20 to 2.34 Å", "Bader_charge_in_r²SCAN_e": 1.56, "against": "the line of Ca_Zr(-2) in the same crystal", "shift_eV": {"r²SCAN": 0.9, "HSE06": 0.95, "PBEsol": 0.85}, "agreement_between_methods": "The three methods agree on the sign. They span 0.10 eV, or 11% of their mean size.", "parts_in_r²SCAN_eV": {"initial_state": 0.95, "screening": -0.05}, "alignment_and_images_included_in_r²SCAN_eV": 0.28, "reference_sites_in_r²SCAN": [{"neighbours": "7 O at 2.21 to 2.41 Å", "Bader_charge_e": 1.56}]}, {"line": "O 1s", "atom": "O3", "which": "the O whose bonds the defect changes most, or one of several such, which is on or near a site of its own, 2.2 Å from the nearest part of the defect", "neighbours_in_r²SCAN": "2 Zr at 1.98 to 2.08 Å and 1 Ca at 2.20 Å", "Bader_charge_in_r²SCAN_e": -1.3, "against": "the line of O on the same kind of site in the perfect crystal", "shift_eV": {"r²SCAN": -0.55, "HSE06": -0.58, "PBEsol": -0.53}, "shift_from_the_mean_line_of_all_its_sites_eV": {"r²SCAN": -0.78, "HSE06": -0.83, "PBEsol": -0.75}, "agreement_between_methods": "The three methods agree on the sign. They span 0.05 eV, or 9% of their mean size.", "parts_in_r²SCAN_eV": {"initial_state": -0.59, "screening": 0.04}, "alignment_and_images_included_in_r²SCAN_eV": -0.1, "reference_sites_in_r²SCAN": [{"share": 0.5, "neighbours": "4 Zr at 2.15 to 2.27 Å", "Bader_charge_e": -1.36, "shift_from_the_mean_eV": 0.22}, {"is_this_atom's": true, "share": 0.5, "neighbours": "3 Zr at 2.05 to 2.16 Å", "Bader_charge_e": -1.3, "shift_from_the_mean_eV": -0.22}]}, {"line": "Zr 3d", "atom": "Zr5", "which": "the Zr whose bonds the defect changes most, or one of several such, which is on or near a site of its own, 2.3 Å from the nearest part of the defect", "neighbours_in_r²SCAN": "6 O at 2.03 to 2.16 Å", "Bader_charge_in_r²SCAN_e": 2.62, "against": "the line of Zr in the perfect crystal", "shift_eV": {"r²SCAN": 0.2, "HSE06": 0.24, "PBEsol": 0.19}, "agreement_between_methods": "The three methods agree on the sign. They span 0.05 eV, or 24% of their mean size.", "parts_in_r²SCAN_eV": {"initial_state": 0.18, "screening": 0.02}, "alignment_and_images_included_in_r²SCAN_eV": -0.1, "reference_sites_in_r²SCAN": [{"neighbours": "7 O at 2.05 to 2.27 Å", "Bader_charge_e": 2.66}]}], "structure_in_r²SCAN": {"shape": "One Ca lies on a 7-fold site of Zr, with 6 O at 2.20 to 2.34 Å. A 3-fold site of O is empty, 2.09 Å from the Ca. The empty site of O is of kind 2 of 2, which has 3 Zr at 2.05 to 2.16 Å in the perfect crystal.", "largest_force_eV_per_Å": 0.03, "triplet_above_the_closed_shell_at_this_structure_and_k_point_eV": 4.17, "nearest_and_most_shifted_atoms": {"columns": "atom, x, y and z (Å from the defect's middle), Bader charge (e), and initial-state shift (eV; Ca 2p, O 1s and Zr 3d) from its own site in the perfect crystal, or for one of the defect's own atoms from its reference", "rows": ["Ca1 0.893 -0.523 0.159 +1.56 +0.95", "O2 -2.861 0.957 -0.952 -1.39 +0.51", "O3 -0.436 -2.104 0.918 -1.30 -0.59", "O4 1.604 1.012 1.626 -1.35 -0.41", "Zr5 -2.192 2.210 0.651 +2.62 +0.18", "O6 0.001 -1.225 -1.824 -1.30 -0.17", "O7 2.499 -1.753 -0.952 -1.35 -0.46", "O8 2.007 1.080 -1.124 -1.35 -0.30", "O9 2.046 -1.684 1.838 -1.35 -0.43", "Zr10 -1.669 -0.254 -2.233 +2.60 -0.10", "O11 -1.216 1.187 2.227 -1.33 +0.29", "O12 -0.332 3.027 0.740 -1.32 +0.22", "O13 -0.475 1.369 -2.712 -1.32 +0.04", "O14 -2.720 -1.704 -0.887 -1.37 +0.03", "O15 -3.684 0.942 1.572 -1.36 +0.04", "Zr16 3.096 2.048 0.545 +2.66 -0.15", "Zr17 -3.868 2.491 -2.495 +2.65 +0.30", "O18 -3.178 3.606 1.780 -1.34 +0.48"]}, "references": {"Ca_Zr(-2)": "One Ca lies on a 7-fold site of Zr, with 7 O at 2.21 to 2.41 Å."}, "primitive_cell_Å": ["5.1534 0.0000 -0.0098", "0.0000 5.2249 0.0000", "-0.8617 0.0000 5.2606"], "supercell_matrix": [[-1, -2, -1], [1, -2, 1], [-2, 1, 1]], "nearest_image_Å": 12.5}, "run_times": ["r²SCAN relaxation in VASP, with core levels and a triplet's single point, 2 runs (143 to 144 atoms): 763 to 940 s each on 16 vCPUs (AMD EPYC, Intel Xeon).", "r²SCAN relaxation of the perfect cell in VASP, with core levels and Bader charges (144 atoms): 405 s on 16 vCPUs (AMD EPYC).", "r²SCAN single point in VASP, and its Bader charges in critic2, 3 runs (143 to 144 atoms): 312 to 431 s each on 16 vCPUs (AMD EPYC).", "r²SCAN single points without a core hole and with each, in VASP, from a semilocal warm-up, 4 runs (143 to 144 atoms): 577 to 984 s each on 16 vCPUs (AMD EPYC, Intel Xeon).", "HSE06 single point without a core hole, in VASP, from a semilocal warm-up, 3 runs (143 to 144 atoms): 1,061 to 1,351 s each on 16 vCPUs (AMD EPYC, Intel Xeon).", "HSE06 single point with a core hole, in VASP, from a semilocal warm-up, 7 runs (143 to 144 atoms): 945 to 1,658 s each on 16 vCPUs (AMD EPYC, Intel Xeon).", "PBEsol single points without a core hole and with each, in VASP, from a semilocal warm-up, 4 runs (143 to 144 atoms): 239 to 523 s each on 16 vCPUs (AMD EPYC).", "PBEsol single point without a core hole, in VASP, from a semilocal warm-up (144 atoms): 140 s on 16 vCPUs (AMD EPYC)."]}